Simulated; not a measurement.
{"formula": "Cs3Ac2NpTe6", "space_group": "C2/m", "property": "effective masses", "method": {"name": "r²SCAN+rVV10 without spin–orbit coupling or phonons, as the bare bands' conductivity masses, averaged over each edge's carriers at 300 K", "program": "The DFT code and BoltzTraP2 26.3.1", "known_error": "We have no test on magnets or on f bands, whose masses depend strongly on the functional."}, "notes": ["A carrier's mass is the harmonic mean over directions.", "The distance to the next band is the least at one k-point, among the states within 0.1 eV of the edge.", "A density-of-states mass is that of one band with both spins which would hold as many carriers.", "The moments are held in their order, which a real crystal may have lost at 300 K. Another order, even of nearly the same energy, can halve or double a heavy mass.", "In reality an actinide's 5f bands are much changed by spin–orbit coupling and by correlation, which are left out, so the figures for any edge that is made of them are only a rough guide.", "Coordinates of k are in the reciprocal axes of the conventional cell.", "The remaining notes are on the crystal's structure and ground state.", "A partly filled 5f shell has several states in r²SCAN, and a calculation can end in one that is up to 0.1 eV per atom above the lowest, with another gap and another ranking of the magnetic orders.", "The ground state's moments on neptunium are the spins alone, without the orbital moments that spin–orbit coupling brings. The real moments on neptunium, and their order, may be quite different, or they may vanish.", "With moments on an open 5f shell, the gap in r²SCAN+rVV10 was typically one to two thirds of HSE06's in our tests, both without spin–orbit coupling, which may narrow them.", "With spin–orbit coupling a gap in r²SCAN+rVV10 is usually too narrow, so it needn't be nearer the real one than the gap without.", "r²SCAN+rVV10 can choose the wrong magnetic order, or give one to a crystal that really has none."], "caution": "The crystal's structure or ground state is in some doubt; see the notes after the results.", "structure": {"cell": {"a": 8.305, "b": 14.356, "c": 9.294, "beta": 107.25}, "sites": [["Cs", "2a", 0, 0, 0], ["Cs", "4g", 0, 0.3298, 0], ["Ac", "4h", 0, 0.1661, 0.5], ["Np", "2d", 0, 0.5, 0.5], ["Te", "4i", 0.2462, 0, 0.7026], ["Te", "8j", 0.228, 0.3395, 0.7011]], "relaxed_in": "r²SCAN+rVV10", "starting_structure": "a calculated one from the Alexandria database"}, "values": {"electron_mass_mₑ": 0.54, "electron_masses_by_direction_mₑ": {"at 5° from a": 0.44, "along b": 0.56, "at 5° from the normal to the ab plane": 0.67}, "electron_density_of_states_mass_mₑ": 0.84, "effective_density_of_conduction_states_at_300_K_per_cm3": 1.9e+19, "conduction_bottom_at": "zone-boundary point k = (0, 1, 0)", "distance_to_the_next_conduction_band_of_its_spin_eV": 0.11, "distance_to_the_conduction_bottom_of_the_other_spin_eV": 0.12, "hole_mass_mₑ": 1.9, "hole_masses_by_direction_mₑ": {"at 6° from a": 1.1, "along b": 2.0, "at 6° from the normal to the ab plane": 5.7}, "hole_density_of_states_mass_mₑ": 1.0, "effective_density_of_valence_states_at_300_K_per_cm3": 2.6e+19, "valence_top_at": "Γ", "distance_to_the_next_valence_band_of_its_spin_eV": 0.16, "distance_to_the_valence_top_of_the_other_spin_eV": 0.7}, "ground_state": {"method": "r²SCAN+rVV10", "program": "dft", "energy_above_hull_meV_per_atom": null, "magnetic_order": "ferromagnetic", "kind_of_order_is_decided_in_this_method": false}, "notes_on_the_results": {"notes": ["The remaining notes are on the crystal's structure and ground state.", "The magnetic order is undecided, since the lowest states are too close to rank with confidence. The spins lie 8.3 Å or more apart and hardly couple, so they would be paramagnetic at all but the lowest temperatures.", "The gap depends on the order: in r²SCAN+rVV10 and on the same k-points, another state, with opposed spins and no net moment, has a gap that is 0.12 eV wider.", "A run with spin–orbit coupling can settle in several states, so it was started both afresh and from the saved density of a run without the coupling. The start from the density gives the values with the coupling, since it ended 189 meV per Np atom below the fresh start, which had a gap of 0.80 eV. These starts can't rule out a still lower state. Each run that read the density was on the DFT code, and its time includes a repeat of the run that saved it."]}, "run_times": {"this_property": ["r²SCAN+rVV10 single point with band energies, 6 runs (12 atoms, 96 k-points, spin-polarised): from 2.5 min (bands at 33 k-points) to 7.6 min (bands at 320 k-points) on 16 vCPUs, summing to 28 min.", "BoltzTraP2, band interpolation and Boltzmann transport (12 atoms, 11 bands, 739 irreducible k-points): 19 s on 4 vCPUs (Intel Xeon).", "Together these used 7.4 vCPU-hours."]}}